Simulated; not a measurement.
{"formula": "TiCrC2", "space_group": "P6_3/mmc", "property": "a calculation that gave no result", "of": {"calculation": "a slab", "settings": {"faces": 3, "most_electrons": 2100, "hybrid_electrons": 1200, "states": true, "thickness": 12, "hybrid": false}, "face": "(1 0 -1 1)", "cut": "1 of 2"}, "method": {"name": "a slab, for the crystal as relaxed in r²SCAN", "program": "dft"}, "notes": ["The remaining notes are on the crystal's structure and ground state.", "r²SCAN puts the magnetic metals Cr, Fe and Co too low in energy beside many of their compounds, so one that has been made can seem unstable, most of all where that element is among its competing phases."], "caution": "Some of these results are doubtful; see the notes after them.", "structure": {"cell": {"a": 2.941, "c": 9.715}, "sites": [["Ti", "2a", 0, 0, 0], ["Cr", "2c", "1/3", "2/3", 0.25], ["C", "4f", "1/3", "2/3", 0.6326]], "relaxed_in": "r²SCAN", "starting_structure": "a calculated one from the Alexandria database"}, "ground_state": {"method": "r²SCAN", "program": "dft", "energy_above_hull_meV_per_atom": 60, "magnetic_order": "antiferromagnetic"}, "notes_on_the_results": {"notes": ["Those differ slightly, which adds to the error of any difference between the runs, and can by itself fail a check.", "The slab of (1 0 -1 1) gave no values. A run needed more time or memory than it was given.", "The remaining notes are on the crystal's structure and ground state.", "DFT often gives a metal weak moments that the real one lacks, so this one's may not be real."]}, "run_times": {"this_calculation": ["The learned potential PET-OMat, first guess at the structure, which DFT may not use (32 atoms): 11 s on 4 vCPUs (Intel Xeon).", "The learned potential PET-OMat, screening and relaxations of candidate slabs, 5 runs: from 13 s (at most 96 atoms) to 3.1 min (at most 164 atoms, 1 face) on 16 vCPUs (AMD EPYC), summing to 7.7 min.", "r²SCAN relaxation in a fixed cell (64 atoms, 28 k-points, spin-polarised, cell with vacuum, 6 steps): 14 min on 16 vCPUs (AMD EPYC).", "r²SCAN single point, 2 runs (spin-polarised): 5 s (64 atoms, 60 k-points, cell with vacuum) and 6 s (32 atoms, 780 k-points) on one H100 GPU.", "r²SCAN relaxation in a fixed cell, with its SCF unconverged (160 atoms, 14 k-points, spin-polarised, cell with vacuum): 67 min on 32 vCPUs (AMD EPYC).", "r²SCAN relaxation in a fixed cell, with its SCF unconverged (160 atoms, 14 k-points, spin-polarised, cell with vacuum): 10 min on one H100 GPU.", "r²SCAN relaxation in a fixed cell, out of memory (160 atoms, 14 k-points, spin-polarised, cell with vacuum): 8 s on 32 vCPUs (AMD EPYC).", "r²SCAN relaxation in a fixed cell, 4 runs (spin-polarised, cell with vacuum): from 3.1 min (64 atoms, 56 k-points, 6 steps) to 16 min (160 atoms, 14 k-points, 6 steps) on 16 vCPUs (AMD EPYC), summing to 41 min.", "r²SCAN single point, 6 runs (spin-polarised): from 1.8 min (32 atoms, 770 k-points) to 19 min (160 atoms, 30 k-points, cell with vacuum) on 16 vCPUs (AMD EPYC), summing to 47 min.", "Together these used 65 vCPU-hours and 10 min of an H100."]}}